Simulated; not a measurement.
{"formula": "ScCoPdSn", "space_group": "F-43m", "property": "band gap", "method": {"name": "HSE06, without phonons or spin–orbit coupling", "program": "dft", "known_error": "In our tests HSE06 closed several narrow gaps, of up to 0.3 eV, and an optical one of 0.75 eV. A zero can also be false where the real crystal has a lower symmetry."}, "notes": ["The remaining notes are on the crystal's structure and ground state.", "r²SCAN puts the magnetic metals Cr, Fe and Co too low in energy beside many of their compounds, so one that has been made can seem unstable, most of all where that element is among its competing phases.", "r²SCAN can give a metal moments that are too large, or that the real one lacks, and can choose the wrong order."], "caution": "The crystal's structure or ground state is in some doubt; see the notes after the results.", "structure": {"cell": {"a": 6.424}, "sites": [["Sc", "4a", 0, 0, 0], ["Co", "4c", 0.25, 0.25, 0.25], ["Pd", "4d", 0.75, 0.75, 0.75], ["Sn", "4b", 0.5, 0.5, 0.5]], "relaxed_in": "r²SCAN", "starting_structure": "a calculated one from the Open Quantum Materials Database"}, "values": {"band_gap_eV": 0.0}, "ground_state": {"method": "r²SCAN", "program": "dft", "energy_above_hull_meV_per_atom": 53, "band_gap_eV": 0.0, "band_gap_with_spin_orbit_eV": 0.0, "magnetic_order": "antiferromagnetic", "kind_of_order_is_decided_in_this_method": false}, "notes_on_the_results": {"notes": ["The remaining notes are on the crystal's structure and ground state.", "The magnetic order is undecided, since the lowest states are too close to rank with confidence.", "In its magnetic order, a distortion strains the crystal by up to 0.4%, which is averaged out in the structure that is given."]}, "run_times": {"this_property": ["HSE06 single point with band energies (8 atoms, 108 k-points, bands at 4 k-points, spin-polarised): 55 s on 16 vCPUs (AMD EPYC).", "HSE06 single point (8 atoms, 108 k-points, spin-polarised): 34 s on 16 vCPUs (AMD EPYC).", "Together these used 24 vCPU-minutes."]}}